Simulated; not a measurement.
{"formula": "CsK3Tl2Br6", "space_group": "C2/m", "property": "band gap", "method": {"name": "HSE06, without phonons or spin–orbit coupling, but for the values that name the coupling", "program": "dft", "known_error": "In our tests on ten halides of Tl or Pb, HSE06 without spin–orbit coupling missed the measured gap by 0.3 eV on average, either way."}, "notes": ["The change that spin–orbit coupling makes to the gap is from HSE06 made self-consistent with it.", "In our tests on five halides of Tl or Pb, HSE06's gap with the coupling was 0.4 to 1.0 eV narrower than the measured one.", "Coordinates of k are in the reciprocal axes of the conventional cell."], "values": {"band_gap_eV": 4.54, "gap_type": "direct", "valence_top_at": "zone-boundary point k = (1, 0, −0.5)", "conduction_bottom_at": "zone-boundary point k = (1, 0, −0.5)", "least_direct_gap_eV": 4.54, "band_gap_with_spin_orbit_eV": 4.27, "least_direct_gap_with_spin_orbit_eV": 4.27}, "structure": {"cell": {"a": 20.681, "b": 4.686, "c": 9.525, "beta": 104.53}, "sites": [["Cs", "2a", 0, 0, 0], ["K", "2c", 0, 0, 0.5], ["K", "4i", 0.3342, 0, 0.171], ["Tl", "4i", 0.3315, 0, 0.6655], ["Br", "4i", 0.1665, 0, 0.5836], ["Br", "4i", 0.1743, 0, 0.0819], ["Br", "4i", 0.4987, 0, 0.2712]], "relaxed_in": "r²SCAN+rVV10", "starting_structure": "a calculated one from the Alexandria database"}, "ground_state": {"method": "r²SCAN+rVV10", "program": "dft", "energy_above_hull_meV_per_atom": 28, "band_gap_eV": 4.03, "band_gap_with_spin_orbit_eV": 3.75, "magnetic_order": "none"}, "run_times": {"this_property": ["HSE06 single point with band energies (12 atoms, 15 k-points, bands at 6 k-points): 25 s on 16 vCPUs (Intel Xeon).", "HSE06 single point (12 atoms, 10 k-points): 10 s on 16 vCPUs (AMD EPYC).", "HSE06+SOC single point (12 atoms, 10 k-points): 35 s on 16 vCPUs (Intel Xeon).", "Together these used 19 vCPU-minutes."]}}